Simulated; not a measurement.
{"formula": "CuMg2(PO4)2", "space_group": "P-1", "property": "magnetic ground state among collinear orders", "method": {"name": "r²SCAN+U (U = 3 eV on Cu)", "program": "dft", "known_error": "It can choose the wrong order, or give one to a crystal that really has none, and on three antiferromagnets of divalent Cu in our tests, r²SCAN with a U made the strongest coupling 1.3 to 1.9 times the measured one. Its competing phases and elements may have used one too. Put on one zero, their energies agreed within 0.13 meV per atom in nine of ten, but about one magnetic run in fifty ended in another state."}, "notes": ["The moments are spins alone, and a site's is that within a sphere whose radius is about 0.4 of its atom's shortest bond.", "A label such as O2 counts that element's sites, in the structure's order.", "In our tests on ten oxides and oxychlorides of divalent Cu, the gap in r²SCAN with a U missed measured ones by 0.4 eV on average, and was from 1.0 too narrow to 0.4 too wide."], "caution": "Some of these results are doubtful; see the notes after them.", "structure": {"cell": {"a": 4.84, "b": 5.245, "c": 6.419, "alpha": 71.41, "beta": 86.88, "gamma": 68.52}, "sites": [["Cu", "1a", 0, 0, 0], ["Mg", "2i", 0.2851, 0.2458, 0.3084], ["P", "2i", 0.3603, 0.3544, 0.7748], ["O", "2i", 0.149, 0.6616, 0.6629], ["O", "2i", 0.2381, 0.2236, -0.0039], ["O", "2i", 0.3313, 0.6399, 0.1731], ["O", "2i", 0.3982, 0.1591, 0.6317]], "relaxed_in": "r²SCAN+U (U = 3 eV on Cu)", "starting_structure": "a calculated one from the Open Quantum Materials Database"}, "values": {"magnetic_order": "ferromagnetic", "kind_of_order_is_decided_in_this_method": false, "net_moment_μB_per_formula_unit": 1.0, "magnetisation_T": 0.081, "site_moments_μB": {"Cu": 0.73, "O2": 0.05, "O3": 0.06}, "list_of_orders": [{"order": "spins opposed in none of the Cu–Cu pairs at 4.84 Å, all at 5.24 Å and none at 6.42 Å", "energy_meV_per_magnetic_atom": -0.1}, {"order": "spins opposed in none of the Cu–Cu pairs at 4.84 Å, all at 5.24 Å and all at 6.42 Å", "energy_meV_per_magnetic_atom": -0.1}, {"order": "spins opposed in none of the Cu–Cu pairs at 4.84 Å, none at 5.24 Å and all at 6.42 Å", "energy_meV_per_magnetic_atom": 0.0}, {"order": "parallel spins", "energy_meV_per_magnetic_atom": 0}, {"order": "spins opposed in all of the Cu–Cu pairs at 4.84 Å, all at 5.24 Å and all at 6.42 Å", "energy_meV_per_magnetic_atom": 1.0}]}, "ground_state": {"method": "r²SCAN+U", "program": "dft", "energy_above_hull_meV_per_atom": 0}, "notes_on_the_results": {"notes": ["By their coarse meshes of k-points, the list's energies can be several meV off.", "The magnetic order is undecided, since the lowest states are too close to rank with confidence. One of them has opposed spins and no net moment, and the values are for another.", "No state is clearly lower than this one, of those found from nine collinear starts. The list's distances and energies, per Cu, are from rougher runs with fewer k-points, on the structure relaxed from parallel spins. With the full k-points, and relaxed only where that promised a gain, the best other state lies 0.1 meV per Cu lower. That is so slight that parallel spins are shown by convention. The gap depends on the order: in r²SCAN+U and on the same k-points, another state, with opposed spins and no net moment, has a gap that is 0.08 eV wider. The list leaves out further states, from +1.0 up.", "The electrons with a U may settle in several states, and this is the lowest that a search found in this cell."]}}